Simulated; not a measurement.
{"formula": "Ag2SO4", "space_group": "Fddd", "property": "relaxed structure and ground state", "method": {"name": "PBEsol", "program": "dft", "in_general": "The crystal is relaxed with density functional theory in a plane-wave PAW code, using PBEsol, a GGA functional, with spin. DFT starts from a learned potential's guess (PET-MAD or PET-OMat) where that lies near the starting structure, and from the starting structure too where the guess goes far. A few collinear magnetic orders are tried wherever a moment survives, and the relaxation keeps the starting symmetry unless such an order lowers it. All this is at 0 K, for perfectly ordered crystals, without zero-point energy, spin–orbit coupling, a Hubbard U or long-range dispersion forces."}, "values": {"volume_Å3_per_atom": 13.56, "density_g_per_cm3": 5.45, "formation_energy_eV_per_atom": -0.877, "band_gap_eV": 1.07, "least_direct_gap_eV": 1.37, "magnetic_order": "none"}, "structure": {"origin_choice": 2, "cell": {"a": 5.468, "b": 11.368, "c": 12.218}, "sites": [["Ag", "16f", 0.125, 0.4213, 0.125], ["S", "8a", 0.125, 0.125, 0.125], ["O", "32h", 0.0301, 0.2976, 0.4458]], "relaxed_in": "PBEsol", "starting_structure": "a measured one from the Crystallography Open Database", "before_relaxation": {"space_group": "Fddd", "origin_choice": 2, "cell": {"a": 5.796, "b": 10.224, "c": 12.667}, "sites": [["Ag", "16f", 0.125, 0.4437, 0.125], ["S", "8a", 0.125, 0.125, 0.125], ["O", "32h", 0.0192, 0.2888, 0.4429]]}}, "measured": ["Measured at an unlisted temperature: a = 5.796 Å, b = 10.224 Å and c = 12.667 Å (Brese et al., Journal of Solid State Chemistry, 1990; COD 1509700). The relaxed volume is 1.2% larger. In the measured cell, the relaxed fractional coordinates put every atom within 0.23 Å of its measured place."], "notes_on_the_results": {"notes": ["Relaxed Ag₂SO₄: space group Fddd, 14 atoms in the primitive cell, 13.56 Å³ per atom, 5.45 g/cm³", "Neighbours: Ag has 6 O (2 at 2.28, 2 at 2.52 and 2 at 2.77 Å) and 2 Ag at 2.93 Å. S has 4 O at 1.50 Å. O has 1 S at 1.50 Å and 3 Ag (1 at 2.28, 1 at 2.52 and 1 at 2.77 Å).", "Formation energy: −0.877 eV per atom, from fcc Ag (space group Fm-3m), orthorhombic S₈ (space group Fddd) and O₂ molecules.", "Magnetism: no moments. No lower state came from starting with parallel or opposed spins.", "Band gap (PBEsol): 1.07 eV, indirect, from a point near k = (0, 0, 0.85) to Γ. The least direct gap is 1.37 eV, at Γ. Here k is in the reciprocal axes of the conventional cell."]}, "run_times": {"this_calculation": ["PBEsol single point, 4 runs (14 atoms): from 6 s (32 k-points, light settings) to 29 s (4×4×4 k-mesh, spin-polarised) on 4 vCPUs (Intel Xeon), summing to 61 s.", "PBEsol relaxation, 2 runs (14 atoms): 9 s (48 k-points, 2 steps) and 34 s (4×4×4 k-mesh, 9 steps) on 4 vCPUs (Intel Xeon).", "PBEsol single point with band energies, 3 runs (14 atoms, 48 k-points): from 9 s (bands at 9 k-points) to 18 s (bands at 77 k-points) on 4 vCPUs (Intel Xeon), summing to 38 s.", "Together these used 9.5 vCPU-minutes."]}}